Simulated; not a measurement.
{"formula": "FeCo3", "space_group": "P4/mmm", "property": "surface energy and work function", "of": {"face": "(1 1 0)", "termination": "FeCo3, with FeCo3 at 1.99 Å beneath it as cut"}, "method": {"name": "r²SCAN on a slab", "program": "dft", "known_error": "In our r²SCAN tests on four faces of Fe and Ni, work functions were 0.25 to 1.0 eV too low, and Fe's mean surface energy matched measurement; other magnets' are untested."}, "notes": ["The slab was started in the crystal's magnetic order, and no other was tried at the face.", "The surface stress is rough: in our test on one face of a metal, it went from 0.8 to 1.9 N/m with the mesh and the thickness.", "The moments are sizes, for each element's outermost atoms, however deep those lie. Each is within a sphere whose radius is about 0.4 of its atom's shortest bond, so a change in that bond at the face changes the value by that alone.", "The cut breaks 44.5 Co–Co (2.42 to 2.82 Å), 17.8 Fe–Co (2.44 to 2.45 Å) and 8.9 Fe–Fe (2.82 Å) bonds per nm², for the two new faces together.", "The slab is bare and stoichiometric. A learned potential (PET-OMat) chose its cut and starting positions, from which r²SCAN relaxed it, with its middle held. A reconstruction may have been missed, and no other thickness was tried.", "The remaining notes are on the crystal's structure and ground state.", "r²SCAN puts the magnetic metals Cr, Fe and Co too low in energy beside many of their compounds, so one that has been made can seem unstable, most of all where that element is among its competing phases.", "r²SCAN can give a metal moments that are too large, or that the real one lacks, and can choose the wrong order."], "values": {"surface_energy_J_per_m2": 2.59, "work_function_eV": 4.88, "tensile_surface_stress_averaged_over_directions_N_per_m": 2.3, "outer_atoms_move_out_from_slab_middle_A": {"Fe": 0.02, "Co": -0.06}, "moment_within_spheres_of_topmost_atoms_μB": {"Fe": 3.13, "Co": 2.03}, "their_moment_within_spheres_in_the_crystal_μB": {"Fe": 3.02, "Co": 2.0}}, "structure": {"cell": {"a": 2.817, "c": 11.271}, "sites": [["Fe", "2g", 0, 0, 0.1269], ["Co", "1c", 0.5, 0.5, 0], ["Co", "1d", 0.5, 0.5, 0.5], ["Co", "2g", 0, 0, 0.3781], ["Co", "2h", 0.5, 0.5, 0.2515]], "relaxed_in": "r²SCAN", "starting_structure": "a calculated one from the Alexandria database", "slab": {"atoms": 48, "thickness_A": 12.0, "surface_cell": {"a": 3.98, "b": 11.27, "gamma": 90.0}}}, "ground_state": {"method": "r²SCAN", "program": "dft", "energy_above_hull_meV_per_atom": 1, "magnetic_order": "ferromagnetic"}, "run_times": {"this_property": ["The learned potential PET-OMat, first guess at the structure, which DFT may not use (8 atoms): 12 s on 4 vCPUs (AMD EPYC).", "The learned potential PET-OMat, screening and relaxations of candidate slabs, 3 runs (at most 96 atoms): from 21 s (1 face) to 3.5 min (15 faces) on 16 vCPUs (Intel Xeon), summing to 4.3 min.", "r²SCAN relaxation in a fixed cell, 4 runs (spin-polarised, cell with vacuum): from 12 s (8 atoms, 169 k-points, 4 steps) to 6.4 min (48 atoms, 40 k-points, 8 steps) on 16 vCPUs (AMD EPYC), summing to 10 min.", "r²SCAN single point, 5 runs (spin-polarised): from 25 s (8 atoms, 2,400 k-points) to 3.1 min (48 atoms, 70 k-points, cell with vacuum) on 16 vCPUs (AMD EPYC), summing to 7.5 min.", "r²SCAN single point, 2 runs (8 atoms, 400 k-points, spin-polarised, cell with vacuum): 40 s each on 4 vCPUs (AMD EPYC).", "Together these used 5.9 vCPU-hours.", "These runs were for 4 cuts of its faces together."]}}